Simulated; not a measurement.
{"formula": "Li4Ca3Ge2N6", "space_group": "C2/m", "property": "effective masses", "method": {"name": "r²SCAN without spin–orbit coupling or phonons, as the bare bands' conductivity masses, averaged over each edge's carriers at 300 K", "program": "The DFT code and BoltzTraP2 26.3.1", "known_error": "In our tests against HSE06 with spin–orbit coupling, r²SCAN's mean masses were 8% off for the electrons of 12 semiconductors and 13% off for the holes of nine, which were mostly too light."}, "notes": ["A carrier's mass is the harmonic mean over directions.", "The distance to the next band is the least at one k-point, among the states within 0.1 eV of the edge.", "Coordinates of k are in the reciprocal axes of the conventional cell.", "The remaining notes are on the crystal's structure and ground state.", "The gap in r²SCAN is typically 20 to 30% too narrow, by our tests."], "values": {"electron_mass_mₑ": 0.79, "electron_masses_by_direction_mₑ": {"along b": 0.36, "at 5° from the normal to the ab plane": 1.2, "at 5° from a": 5.0}, "electron_density_of_states_mass_mₑ": 1.8, "effective_density_of_conduction_states_at_300_K_per_cm3": 5.8e+19, "conduction_bottom_at": "zone-boundary point k = (0, 1, 0)", "distance_to_the_next_conduction_band_eV": 0.75, "hole_mass_mₑ": 1.1, "hole_masses_by_direction_mₑ": {"along b": 0.72, "at 2° from [10−1]": 1.0, "at 4° from [101]": 2.9}, "hole_density_of_states_mass_mₑ": 2.0, "effective_density_of_valence_states_at_300_K_per_cm3": 7.3e+19, "valence_top_at": "near k = (0.33, 1, −0.5)", "distance_to_the_next_valence_band_eV": 0.19}, "structure": {"cell": {"a": 5.809, "b": 10.098, "c": 6.052, "beta": 91.64}, "sites": [["Li", "8j", 0.1392, 0.3211, 0.875], ["Ca", "2a", 0, 0, 0], ["Ca", "4h", 0, 0.1789, 0.5], ["Ge", "4i", 0.3823, 0, 0.6779], ["N", "4i", 0.2871, 0, 0.3573], ["N", "8j", 0.2183, 0.3459, 0.2031]], "relaxed_in": "r²SCAN", "starting_structure": "a calculated one from the Open Quantum Materials Database"}, "ground_state": {"method": "r²SCAN", "program": "dft", "energy_above_hull_meV_per_atom": 0, "magnetic_order": "none"}, "run_times": {"this_property": ["r²SCAN single point with band energies, 5 runs (15 atoms, 60 k-points): from 6 s (bands at 320 k-points) to 29 s (bands at 284 k-points) on 16 vCPUs, summing to 68 s.", "r²SCAN single point with band energies (15 atoms, 60 k-points, bands at 1 k-point): 9 s on 4 vCPUs (Intel Xeon).", "BoltzTraP2, band interpolation and Boltzmann transport (15 atoms, 5 bands, 601 irreducible k-points): 7 s on 4 vCPUs (AMD EPYC).", "Together these used 19 vCPU-minutes."]}}